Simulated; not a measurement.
{"formula": "ErCu2In", "space_group": "Fm-3m", "property": "relaxed structure and formation energy", "method": {"name": "r²SCAN", "program": "our DFT code", "known_error": "On compounds of trivalent lanthanides with 4f in the core in our tests, it missed measured volumes by 1.5% and five formation enthalpies by 0.1 eV per atom on average. Its competing phases and elements may have used one too. Put on one zero, their energies agreed within 0.13 meV per atom in nine of ten, but about one magnetic run in fifty ended in another state."}, "notes": ["A learned potential took the relaxation's first steps, and DFT finished it. No distortion of lower symmetry was looked for, except any that an order of spins or orbitals brings, so the crystal may be unstable against one.", "The hull is built from a list of measured and predicted phases of these elements, in the same method. Most of those were relaxed by a learned potential and then loosely by DFT, which in a few left the potential's cell as it was.", "The states at the Fermi level are averaged over about 0.1 eV.", "The formation energy is relative to hcp Er (taken without spin, though weak 5d moments would lower it by about 20 meV per atom), fcc Cu and tetragonal In.", "Our list of phases has no other structure of this formula, so none was compared.", "Er is calculated as trivalent, with its 4f electrons held in the core, so their moment and levels are left out. Its PAW file is pslibrary's, regenerated with an added f projector that was set by agreement with VASP.", "Holding 4f in the core leaves false steps in formation energy from one lanthanide to the next. The energy above the hull mostly cancels these steps. A frozen 4f shell overstates the lanthanides' contraction. In our r²SCAN tests against measured cells, insulators' volumes were typically 2% too large with Pr or Nd and 1 to 2% too small with Dy to Tm, against 0.5% too large with Y, La or Lu."], "values": {"formation_energy_eV_per_atom": -0.386, "energy_above_hull_meV_per_atom": 32, "band_gap_eV": 0.0, "states_at_fermi_level_per_eV_per_atom": 0.32, "unenhanced_sommerfeld_coefficient_mJ_per_K2_per_mol_of_atoms": 0.77, "density_g_per_cm3": 9.75, "volume_Å3_per_atom": 17.43, "magnetic_order_without_4f_moments": "none", "dimensions_of_bonding": 3, "is_polar": false, "nearest_neighbours_Å": {"Cu–In": 2.83, "Er–Cu": 2.83}, "neighbours": {"Er": "8 Cu at 2.83 Å and 6 In at 3.27 Å", "Cu": "4 In at 2.83 Å, 4 Er at 2.83 Å and 6 Cu at 3.27 Å", "In": "8 Cu at 2.83 Å and 6 Er at 3.27 Å"}, "lowest_mixture_of_other_formulas": [{"formula": "ErCu4In", "space_group": "F-43m", "share_of_atoms": 0.5, "formation_energy_eV_per_atom": -0.331, "structure_is_from": "the Materials Project"}, {"formula": "ErCuIn", "space_group": "P-62m", "share_of_atoms": 0.5, "formation_energy_eV_per_atom": -0.505, "structure_is_from": "the Materials Project"}], "energy_above_that_mixture_meV_per_atom": 32}, "measured": ["Measured at an unlisted temperature: a = 6.552 Å (Felner, Solid State Communications 56, 315, 1985; COD 1524350). The relaxed volume is 0.9% smaller.", "Measured: volume 17.58 Å³/atom (diffraction)."], "structure": {"cell": {"a": 6.533}, "sites": [["Er", "4a", 0, 0, 0], ["Cu", "8c", 0.25, 0.25, 0.25], ["In", "4b", 0.5, 0.5, 0.5]], "relaxed_in": "r²SCAN", "before_relaxation": {"source": "a measured one from the Crystallography Open Database", "space_group": "Fm-3m", "cell": {"a": 6.552}, "sites": [["Er", "4a", 0, 0, 0], ["Cu", "8c", 0.25, 0.25, 0.25], ["In", "4b", 0.5, 0.5, 0.5]]}}, "notes_on_the_results": {"notes": ["The relaxed crystal is itself among the listed phases, one from the Materials Project, and the Materials Project or the COD lists a sample in its space group.", "No lower state came from starting with parallel spins."]}, "run_times": {"relaxation_and_ground_state": ["The learned potential PET-OMat, first guess at the structure, which DFT may not use (4 atoms): 11 s on 4 vCPUs (Intel Xeon).", "Our DFT code, r²SCAN single point, 4 runs (4 atoms): from 5 s (5×5×5 k-mesh, spin-polarised) to 7 s (8×8×8 k-mesh, spin-polarised, light settings) on 4 vCPUs (AMD EPYC), summing to 25 s.", "Our DFT code, r²SCAN relaxation, 2 runs (4 atoms): 11 s (8×8×8 k-mesh, 5 steps) and 15 s (15×15×15 k-mesh, 4 steps) on 4 vCPUs (AMD EPYC).", "Our DFT code, r²SCAN single point with band energies (4 atoms, 9×9×9 k-mesh, bands at 108 k-points): 7 s on 4 vCPUs (AMD EPYC).", "Together these used 4.6 vCPU-minutes."]}}